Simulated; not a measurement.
{"formula": "TmN", "space_group": "Fm-3m", "property": "dielectric response", "method": {"name": "r²SCAN perturbation theory, at 0 K", "program": "our DFT code", "known_error": "In our tests against measurements, in r²SCAN, electronic permittivities of main-group and closed-shell compounds were typically 4% too high (65 crystals), and static ones over 40 were from 6 to 130% too high, the largest worst (8, mostly measured at room temperature), but no tested crystal had 4f in the core without being an oxide."}, "notes": ["In our runs in r²SCAN the transverse optical mode of such rare-earth nitrides was soft, and imaginary in LaN, NdN and SmN, whose measured structures are cubic. Other calculations also find cubic LaN unstable at 0 K, but stable at 500 K (Chen et al., arXiv:2104.12879). So the real mode may be much stiffer at room temperature, and any value that rests on it is doubtful.", "In our tests on crystals that have gaps under 1.5 eV and no Pb or Bi, the electronic permittivity was up to 40% off.", "The indices and the reflectance, at normal incidence, hold well below the gap and above the vibrations, and the polarisability is by Clausius and Mossotti's relation.", "The listed frequencies are harmonic, at Γ and transverse, with each degenerate set given once. Stability away from Γ wasn't calculated.", "The remaining notes are on the crystal's structure and ground state.", "Tm is calculated as trivalent, with its 4f electrons held in the core, so their moment and levels are left out. Its PAW file is pslibrary's, regenerated with an added f projector that was set by agreement with VASP.", "Tm's empty 4f level may really lie below the conduction band, and narrow the gap."], "caution": "Some of these results are doubtful; see the notes after them.", "structure": {"cell": {"a": 4.783}, "sites": [["Tm", "4a", 0, 0, 0], ["N", "4b", 0.5, 0.5, 0.5]], "relaxed_in": "r²SCAN", "starting_structure": "a measured one from the Crystallography Open Database"}, "values": {"static_permittivity": 76.4, "electronic_permittivity": 9.54, "ionic_permittivity": 66.9, "refractive_index": 3.09, "principal_refractive_indices": [3.088, 3.088, 3.088], "birefringence": 0.0, "reflectance_below_the_gap": 0.261, "electronic_polarisability_Å3_per_formula_unit": 4.83, "static_permittivity_tensor": [[76.4, 0, 0], [0, 76.4, 0], [0, 0, 76.4]], "electronic_permittivity_tensor": [[9.54, 0, 0], [0, 9.54, 0], [0, 0, 9.54]], "born_charges_e": [{"site": "Tm", "mean": 4.31}, {"site": "N", "mean": -4.31}], "infrared_active_frequencies_cm-1": [197], "permittivity_that_each_adds": [66.9], "other_optical_frequencies_cm-1": [], "highest_polar_longitudinal_frequency_cm-1": 556}, "ground_state": {"method": "r²SCAN", "program": "our DFT code", "energy_above_hull_meV_per_atom": 0, "magnetic_order_without_4f_moments": "none"}, "notes_on_the_results": {"notes": ["The k-mesh may be coarse for the vibrations. It wasn't refined further, since a small error in their forces would change the static permittivity by under 4%.", "The least direct gap is only 1.00 eV in r²SCAN, whose gaps are usually too narrow, so the electronic permittivity and the figures that grow with it may be too large. In our tests r²SCAN's ε∞ was 7% above measurement in GaAs, but 29% in Cu₂O, whose band edge has d states.", "The ions' part of the static permittivity comes from the vibration at 197 cm⁻¹, whose kinetic energy is 92% N.", "The structure's symmetry forbids piezoelectricity.", "The remaining notes are on the crystal's structure and ground state.", "At its size, the gap in r²SCAN is typically 20 to 40% too narrow, by our tests, and can be under half the real one."]}, "run_times": {"this_property": ["Our DFT code, r²SCAN DFPT Γ-point phonons, permittivity and Born charges with their ground state (2 atoms, 9×9×9 k-mesh, 12×12×12 k-mesh for the field's response in a reduced basis, 16×16×16 k-mesh for the sum of the electric susceptibility): 21 s on 4 vCPUs (Intel Xeon Gold 6455B)."]}}